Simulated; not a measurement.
{"formula": "Sc12Ni5Sn", "space_group": "Immm", "property": "electric field gradients and quadrupole couplings", "method": {"name": "r²SCAN", "program": "our DFT code", "known_error": "In our tests on 74 crystals, none a known magnet or with a U, 83 quadrupole couplings lay typically 10% from the measured ones, but small ones can be far off, and in four salts with nearly degenerate d orbitals Fe's Mössbauer splittings were mostly 1.6 to 3 times too large."}, "notes": ["The gradients are for atoms at rest. Vzz is the tensor's principal value of largest size. A coupling is the size of eQVzz/h, for the isotope's tabulated quadrupole moment Q (Stone, IAEA, INDC(NDS)-0833, 2021). A site's number counts its element's sites in the structure's order.", "Spin–orbit coupling is left out, which can move the gradients at and beside Sn. In our tests it moved some heavy elements' by next to nothing, and Bi's in Bi₂Se₃ by over half.", "The gradients are those of the magnetic state, whose order, uneven filling of the orbitals or slight distortion can give a site a gradient or an asymmetry that the structure's symmetry forbids. Where it makes a site's atoms differ, the largest is given. An NQR line leaves out the hyperfine field of that order, which would split it."], "caution": "Some of these results are doubtful; see the notes after them.", "structure": {"cell": {"a": 8.714, "b": 8.816, "c": 9.233}, "sites": [["Sc", "8l", 0, 0.1966, 0.217], ["Sc", "8m", 0.3013, 0, 0.3224], ["Sc", "8n", 0.2878, 0.1822, 0], ["Ni", "2a", 0, 0, 0], ["Ni", "4g", 0, 0.358, 0], ["Ni", "4j", 0.5, 0, 0.1284], ["Sn", "2c", 0.5, 0.5, 0]], "relaxed_in": "r²SCAN", "starting_structure": "a calculated one from the Alexandria database"}, "values": {"sites": {"Sc1": {"Vzz_1e21_V_per_m2": 1.81, "asymmetry": 0.92, "Vzz_axis": "along a", "isotope": "45Sc", "quadrupole_coupling_size_MHz": 9.63, "highest_NQR_line_MHz": 1.88}, "Sc2": {"Vzz_1e21_V_per_m2": 0.28, "asymmetry": 0.26, "Vzz_axis": "at 21° to its shortest bond (to Ni)", "isotope": "45Sc", "quadrupole_coupling_size_MHz": 1.47, "highest_NQR_line_MHz": 0.313}, "Sc3": {"Vzz_1e21_V_per_m2": -3.48, "asymmetry": 0.23, "Vzz_axis": "towards a neighbouring Ni", "isotope": "45Sc", "quadrupole_coupling_size_MHz": 18.5, "highest_NQR_line_MHz": 3.94}, "Ni1": {"Vzz_1e21_V_per_m2": -3.53, "asymmetry": 0.79, "isotope": "61Ni", "quadrupole_coupling_size_MHz": 13.8, "highest_NQR_line_MHz": 7.61}, "Ni2": {"Vzz_1e21_V_per_m2": 9.84, "asymmetry": 0.67, "isotope": "61Ni", "quadrupole_coupling_size_MHz": 38.5, "highest_NQR_line_MHz": 20.7}, "Ni3": {"Vzz_1e21_V_per_m2": -6.74, "asymmetry": 0.82, "isotope": "61Ni", "quadrupole_coupling_size_MHz": 26.4, "highest_NQR_line_MHz": 14.6}, "Sn": {"Vzz_1e21_V_per_m2": 5.46, "asymmetry": 0.13}}}, "ground_state": {"method": "r²SCAN", "program": "our DFT code", "energy_above_hull_meV_per_atom": 0, "magnetic_order": "ferromagnetic", "kind_of_order_is_decided_in_this_method": false}, "notes_on_the_results": {"notes": ["The gradient at Ni1, Ni2 and Ni3 is less sure than the known error says. In our repeats of gradients over 0.3 × 10²¹ V/m² that passed our other checks, our DFT code's and VASP's sizes differed by over a quarter at 17 of 48 sites of Ni and 12 of 44 of Ir, against 4% of all others.", "At Ni1, Ni2, Ni3 and Sn, a coarser mesh of k-points may change the gradient by up to a quarter, or by 0.04 × 10²¹ V/m² where it is small.", "Where the asymmetry is near 1, Vzz's sign and axis say little.", "The remaining notes are on the crystal's structure and ground state.", "The magnetic order is undecided, since the lowest states are too close to rank with confidence. DFT often gives a metal weak moments that the real one lacks, so this one's may not be real."]}, "run_times": {"this_property": ["Our DFT code, r²SCAN single point with electric field gradients, 2 runs (18 atoms, spin-polarised): 96 s (256 k-points) and 2.9 min (576 k-points) on 16 vCPUs (AMD EPYC)."]}}